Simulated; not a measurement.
{"subject": "Diffusion of N as an interstitial, or on a site beside an interstitial Si atom, at charge 0, along the Σ9 (221)[1-10] symmetric tilt boundary of Si (diamond)", "series": ["Interstitials diffusing along the Σ9 (221)[1-10] symmetric tilt boundary of Si (diamond), in which the moving element or its charge changes", "Diffusion of N as an interstitial, or on a site beside an interstitial Si atom, at charge 0, along grain boundaries of Si (diamond), in which the boundary changes"], "method": "Plane-wave PAW r²SCAN, at a cutoff of 510 eV, with no spin–orbit coupling, zero-point energy, tunnelling or entropy. The periodic cell has 204 sites and one defect, 11.5 Å from its images. Its size is fixed, as are the atoms at its second boundary, 15.5 Å away. The perfect crystal's cell has 216 sites, and meshes that are about as dense. A learned potential proposed the defect's forms and the hops between them, some of several atoms at once, within about 4.5 Å of the boundary. An optimiser of ours then relaxed on r²SCAN's forces the forms that might be lowest, and the forms and saddles of the lowest routes, aiming at 0.03 eV/Å, on 4 k-points and with a Gaussian smearing of 0.01 eV. It passed by those of the host's hops that the potential, corrected by the case's DFT results, put about 0.3 eV or more under their route's top. Hops in which atoms pass from site to site in a ring round the cell were left out. Each relaxed hop was traced from end to end, in steps that move no atom by more than about 0.7 Å, so a short one may have no points but its ends and its top. No frequencies were calculated. Each energy is a single point on 4 k-points, with a search for lower electronic states, extrapolated from a smearing of 0.01 eV. In the hybrids that search is the program's lighter one. The other methods are such single points on r²SCAN's deciding structures, on 4 k-points, scaled to their own volume of Si: HSE06 (480 eV, lengths × 0.999), DD-PBE0 (480 eV, lengths × 1.0024) and PBEsol (480 eV, lengths × 0.9978). Lengths, charges and moments are r²SCAN's. DD-PBE0 is a dielectric-dependent hybrid, whose share of exact exchange, 0.085, is one over r²SCAN's electronic permittivity of the host. Levels are means over the k-points, counted from the perfect crystal's valence edge. One with little share near the defect is the host's. A route is a chain of hops that carries N on without end, at least partly along the named direction, and its migration barrier is its highest point over that defect's lowest form. A guest and its vacancy or extra atom travel together, within about half the cell's width, so routes on which they part are left out. Each migration barrier counts from the lowest state in its own cell, so where the boundary binds the mover it can have a higher one than the crystal and still carry more.", "known_errors": "In random cases with a gap, a second search, twice as hard and on another potential, changed the easiest direction's value by 0.14 eV on average (10% of the mean value), and by over 0.1 eV in 2 of 12, and the other direction's by 0.05 eV on average (3% of the mean value), and by over 0.1 eV in 1 of 10. In tests, mostly of metals' grain boundaries, a new search in a cell of about twice the area changed the easiest direction's value by 0.15 eV on average (8% of the mean value), and by over 0.1 eV in 7 of 12, and the other direction's by 0.13 eV on average (6% of the mean value), and by over 0.1 eV in 3 of 11. One ordered boundary or interface at 0 K isn't a real one, which is more disordered and has many routes.", "lab_check": "Too few measurements could be compared to pass or fail our migration barriers in semiconductors. The mean error of r²SCAN was 1.39 eV for 5 activation energies of guests in polycrystalline Si, two of them of one guest (51% of their size, with 4 of ours too low). A dopant's measured one includes the cost of forming the defect that carries it, which a migration barrier doesn't. Counted instead from the dopant on its site, as we did only afterwards, As's two values are 30 and 33% too low.", "clean_boundary": {"method": "r²SCAN", "crystal": "diamond", "sigma": 9, "disorientation_deg": 38.94, "energy_J_m2": 0.226, "excess_volume_A": 0.08, "roomiest_hole_radius_A": 2.63, "roomiest_hole_radius_in_the_bulk_A": 2.36, "repeat_in_coincidence_cells": 1, "found_by": "A search of 747 trials on interatomic potentials, ranked by the learned PET-MAD, varied the grains' slide, the boundary's number of atoms and its repeat, at the crystal's composition. r²SCAN relaxed the lowest candidates, and this is the lowest of those that ended soundly, or the simplest that ties with it."}, "gap_of_the_perfect_crystal_eV": {"r²SCAN": 0.77, "HSE06": 1.14, "DD-PBE0": 0.99, "PBEsol": 0.47}, "in_the_perfect_crystal": [{"defect": "N as an interstitial, or on a site beside an interstitial Si atom", "searched": {"PET-MAD": {"starts": 106, "forms": 9, "paths": 153}, "r²SCAN": {"forms": 3, "paths": 7, "further_tops_looked_at": 8}}, "forms": [{"form": "A", "N": {"neighbours_A": {"Si": [1.73, 1.76, 1.78]}, "next_atom_beyond_those_A": 3.26, "Voronoi_volume_A3": 14.8, "from_the_nearest_Si_site_A": 1.05, "moment_muB": 0.04}, "host_atoms_well_off_their_sites": 1, "levels": {"r²SCAN": {"highest_filled": {"eV": 0.23, "share_near_the_defect": 0.35}, "lowest_empty": {"eV": 0.86, "share_near_the_defect": 0.18}, "cell_moment_muB": 1.0}, "HSE06": {"highest_filled": {"eV": 0.34, "share_near_the_defect": 0.37}, "lowest_empty": {"eV": 1.21, "share_near_the_defect": 0.19}, "cell_moment_muB": 1.0}}, "over_the_lowest_form_eV": {"r²SCAN": 0.0}}, {"form": "B", "N": {"neighbours_A": {"Si": [1.65, 1.66]}, "next_atom_beyond_those_A": 2.88, "Voronoi_volume_A3": 18.3, "from_the_nearest_Si_site_A": 1.24, "Bader_charge_e": -1.98, "moment_muB": 0.39}, "levels": {"r²SCAN": {"highest_filled": {"eV": -0.15, "share_near_the_defect": 0.03}, "lowest_empty": {"eV": 0.13, "share_near_the_defect": 0.55}, "cell_moment_muB": 1.0}}, "over_the_lowest_form_eV": {"r²SCAN": 0.42}}], "main_hops": [{"hop": 1, "between_forms": ["A", "B"], "atoms_that_move_A": [["N", 0.71]], "N_at_the_top": {"neighbours_A": {"Si": [1.66, 1.69]}, "next_atom_beyond_those_A": 2.41, "Voronoi_volume_A3": 16.7, "moment_muB": 0.25}, "levels": {"r²SCAN": {"highest_filled": {"eV": -0.14, "share_near_the_defect": 0.09}, "lowest_empty": {"eV": 0.23, "share_near_the_defect": 0.53}, "cell_moment_muB": 1.0}, "HSE06": {"highest_filled": {"eV": -0.14, "share_near_the_defect": 0.07}, "lowest_empty": {"eV": 0.61, "share_near_the_defect": 0.55}, "cell_moment_muB": 1.0}}, "top_over_its_two_ends_eV": {"r²SCAN": [0.55, 0.13]}, "top_over_the_lowest_form_eV": {"r²SCAN": 0.55}}], "lowest_route_in_any_direction": {"hops_in_a_repeat": 18, "repeat_A": 3.85, "highest_hop": 1, "migration_barrier_eV": {"r²SCAN": 0.55, "HSE06": 0.63, "DD-PBE0": 0.55, "PBEsol": 0.6}}}], "at_the_boundary": [{"defect": "N as an interstitial, or on a site beside an interstitial Si atom", "searched": {"PET-MAD": {"starts": 177, "forms": 87, "paths": 588}, "r²SCAN": {"forms": 12, "paths": 11, "further_tops_looked_at": 22}}, "forms": [{"form": "A", "N": {"height_A": 1.42, "neighbours_A": {"Si": [1.72, 1.77, 1.77]}, "next_atom_beyond_those_A": 3.07, "Voronoi_volume_A3": 14.8, "from_the_nearest_Si_site_A": 1.03, "moment_muB": 0.05}, "host_atoms_well_off_their_sites": 1, "levels": {"r²SCAN": {"highest_filled": {"eV": -0.03, "share_near_the_defect": 0.46}, "lowest_empty": {"eV": 0.92, "share_near_the_defect": 0.3}, "cell_moment_muB": 1.0}, "HSE06": {"highest_filled": {"eV": 0.03, "share_near_the_defect": 0.47}, "lowest_empty": {"eV": 1.29, "share_near_the_defect": 0.31}, "cell_moment_muB": 1.0}}, "over_the_lowest_form_eV": {"r²SCAN": 0.0}}, {"form": "B", "N": {"height_A": 0.92, "neighbours_A": {"Si": [1.73, 1.76, 1.76]}, "next_atom_beyond_those_A": 3.25, "Voronoi_volume_A3": 15.2, "from_the_nearest_Si_site_A": 1.0, "moment_muB": 0.03}, "host_atoms_well_off_their_sites": 1, "levels": {"r²SCAN": {"highest_filled": {"eV": 0.29, "share_near_the_defect": 0.33}, "lowest_empty": {"eV": 0.9, "share_near_the_defect": 0.24}, "cell_moment_muB": 1.0}}, "over_the_lowest_form_eV": {"r²SCAN": 0.25}}, {"form": "C", "N": {"height_A": 0.88, "neighbours_A": {"Si": [1.73, 1.74, 1.75]}, "next_atom_beyond_those_A": 3.26, "Voronoi_volume_A3": 15.7, "from_the_nearest_Si_site_A": 1.08, "moment_muB": 0.03}, "host_atoms_well_off_their_sites": 1, "levels": {"r²SCAN": {"highest_filled": {"eV": 0.33, "share_near_the_defect": 0.34}, "lowest_empty": {"eV": 0.94, "share_near_the_defect": 0.22}, "cell_moment_muB": 1.0}}, "over_the_lowest_form_eV": {"r²SCAN": 0.34}}, {"form": "D", "N": {"height_A": 0.04, "neighbours_A": {"Si": [1.72, 1.76, 1.78]}, "next_atom_beyond_those_A": 3.07, "Voronoi_volume_A3": 15.2, "from_the_nearest_Si_site_A": 1.07, "moment_muB": 0.04}, "levels": {"r²SCAN": {"highest_filled": {"eV": 0.34, "share_near_the_defect": 0.42}, "lowest_empty": {"eV": 1.03, "share_near_the_defect": 0.18}, "cell_moment_muB": 1.0}}, "over_the_lowest_form_eV": {"r²SCAN": 0.41}}, {"form": "E", "N": {"height_A": 0.95, "neighbours_A": {"Si": [1.66, 1.67]}, "next_atom_beyond_those_A": 2.88, "Voronoi_volume_A3": 17.8, "from_the_nearest_Si_site_A": 1.24, "moment_muB": 0.39}, "levels": {"r²SCAN": {"highest_filled": {"eV": -0.24, "share_near_the_defect": 0.21}, "lowest_empty": {"eV": 0.3, "share_near_the_defect": 0.56}, "cell_moment_muB": 1.0}}, "over_the_lowest_form_eV": {"r²SCAN": 0.77}}], "main_hops": [{"hop": 1, "between_forms": ["one that isn't listed", "E"], "atoms_that_move_A": [["N", 0.86]], "N_at_the_top": {"height_A": 0.8, "neighbours_A": {"Si": [1.66, 1.69]}, "next_atom_beyond_those_A": 2.41, "Voronoi_volume_A3": 16.8, "moment_muB": 0.0}, "levels": {"r²SCAN": {"highest_filled": {"eV": 0.02, "share_near_the_defect": 0.45}, "lowest_empty": {"eV": 1.07, "share_near_the_defect": 0.04}}}, "top_over_the_lowest_form_eV": {"r²SCAN": 0.88}}, {"hop": 2, "between_forms": ["E", "one that isn't listed"], "atoms_that_move_A": [["N", 0.93]], "N_at_the_top": {"height_A": 0.86, "neighbours_A": {"Si": [1.67, 1.7]}, "next_atom_beyond_those_A": 2.41, "Voronoi_volume_A3": 16.7, "moment_muB": 0.0}, "levels": {"r²SCAN": {"highest_filled": {"eV": -0.01, "share_near_the_defect": 0.46}, "lowest_empty": {"eV": 1.08, "share_near_the_defect": 0.05}}, "HSE06": {"highest_filled": {"eV": -0.2, "share_near_the_defect": 0.27}, "lowest_empty": {"eV": 0.68, "share_near_the_defect": 0.58}, "cell_moment_muB": 1.0}}, "top_over_the_lowest_form_eV": {"r²SCAN": 0.89}}, {"hop": 3, "between_forms": ["E", "D"], "atoms_that_move_A": [["N", 1.3]], "N_at_the_top": {"height_A": 0.4, "neighbours_A": {"Si": [1.67, 1.7]}, "next_atom_beyond_those_A": 2.45, "Voronoi_volume_A3": 16.5, "moment_muB": 0.32}, "levels": {"r²SCAN": {"highest_filled": {"eV": -0.26, "share_near_the_defect": 0.26}, "lowest_empty": {"eV": 0.28, "share_near_the_defect": 0.58}, "cell_moment_muB": 1.0}, "HSE06": {"highest_filled": {"eV": -0.27, "share_near_the_defect": 0.17}, "lowest_empty": {"eV": 0.68, "share_near_the_defect": 0.59}, "cell_moment_muB": 1.0}}, "top_over_its_two_ends_eV": {"r²SCAN": [0.16, 0.52]}, "top_over_the_lowest_form_eV": {"r²SCAN": 0.93}}, {"hop": 4, "between_forms": ["one that isn't listed", "one that isn't listed"], "atoms_that_move_A": [["N", 0.8]], "N_at_the_top": {"height_A": 0.45, "neighbours_A": {"Si": [1.68, 1.71]}, "next_atom_beyond_those_A": 2.4, "Voronoi_volume_A3": 17.8, "moment_muB": 0.2}, "levels": {"r²SCAN": {"highest_filled": {"eV": -0.02, "share_near_the_defect": 0.41}, "lowest_empty": {"eV": 0.57, "share_near_the_defect": 0.49}, "cell_moment_muB": 1.0}, "HSE06": {"highest_filled": {"eV": -0.02, "share_near_the_defect": 0.4}, "lowest_empty": {"eV": 0.96, "share_near_the_defect": 0.49}, "cell_moment_muB": 1.0}}, "top_over_the_lowest_form_eV": {"r²SCAN": 1.26}}, {"hop": 5, "between_forms": ["C", "B"], "atoms_that_move_A": [["N", 1.45], ["Si", 1.03], ["Si", 0.9]], "N_at_the_top": {"height_A": 0.81, "neighbours_A": {"Si": [1.66, 1.69]}, "next_atom_beyond_those_A": 2.47, "Voronoi_volume_A3": 18.0, "moment_muB": 0.29}, "levels": {"r²SCAN": {"highest_filled": {"eV": -0.18, "share_near_the_defect": 0.41}, "lowest_empty": {"eV": 0.4, "share_near_the_defect": 0.61}, "cell_moment_muB": 1.0}, "HSE06": {"highest_filled": {"eV": -0.19, "share_near_the_defect": 0.37}, "lowest_empty": {"eV": 0.8, "share_near_the_defect": 0.61}, "cell_moment_muB": 1.0}}, "top_over_its_two_ends_eV": {"r²SCAN": [0.97, 1.07]}, "top_over_the_lowest_form_eV": {"r²SCAN": 1.32}}], "lowest_route_along_[1-10]": {"hops_in_a_repeat": 6, "repeat_A": {"[1-10]": 3.85, "[11-4]": 0.0}, "highest_hop": 3, "migration_barrier_eV": {"r²SCAN": 0.93, "HSE06": 1.02, "DD-PBE0": 0.9, "PBEsol": 0.89}}, "lowest_route_along_[11-4]": {"hops_in_a_repeat": 16, "repeat_A": {"[1-10]": 0.0, "[11-4]": 11.55}, "highest_hop": 5, "migration_barrier_eV": {"r²SCAN": 1.32, "HSE06": 1.39, "DD-PBE0": 1.24, "PBEsol": 1.23}}}], "result": {"in the perfect crystal": {"migration_barrier_eV": {"r²SCAN": 0.55, "HSE06": 0.63, "DD-PBE0": 0.55, "PBEsol": 0.6}}, "along [1-10]": {"migration_barrier_eV": {"r²SCAN": 0.93, "HSE06": 1.02, "DD-PBE0": 0.9, "PBEsol": 0.89}}, "along [11-4]": {"migration_barrier_eV": {"r²SCAN": 1.32, "HSE06": 1.39, "DD-PBE0": 1.24, "PBEsol": 1.23}}, "segregation_energy_eV_negative_if_bound": {"r²SCAN": -0.46, "HSE06": -0.48, "DD-PBE0": -0.43, "PBEsol": -0.34}, "easiest_top_over_the_lowest_state_in_the_perfect_crystal_eV": {"r²SCAN": 0.47, "HSE06": 0.55, "DD-PBE0": 0.47, "PBEsol": 0.56}, "easiest_direction_less_the_perfect_crystal_eV": {"r²SCAN": 0.38, "HSE06": 0.39, "DD-PBE0": 0.35, "PBEsol": 0.3}, "agreement": "The methods agree on the sign. In r²SCAN, HSE06, DD-PBE0 and PBEsol the migration barrier is higher along the boundary. They span 0.09 eV, or 23% of the largest.", "with_the_segregation_energy_counted": {"about": "That difference plus the segregation energy is the change in the activation energy of the flux that this defect carries, while it's dilute and in equilibrium with the perfect crystal. A strongly bound one soon fills its sites, and then gains less. Another defect may carry more.", "easiest_direction_less_the_perfect_crystal_eV": {"r²SCAN": -0.08, "HSE06": -0.09, "DD-PBE0": -0.08, "PBEsol": -0.04}, "agreement": "In r²SCAN, HSE06 and DD-PBE0 that flux has a lower activation energy along the boundary. In PBEsol the difference is within 0.05 eV of zero. They span 0.05 eV, or 56% of the largest."}, "log10_rates": {"about": "The common logarithm of (kT/h) exp(−E/kT), per second, with that migration barrier as E. The prefactor is assumed, and entropies and correlation are left out, so it may be off by a few powers of ten. It's for a defect that is already there.", "at_400_C": {"easiest direction": {"r²SCAN": 6.2, "HSE06": 5.5, "DD-PBE0": 6.4, "PBEsol": 6.5, "spread": 1.0}, "perfect crystal": {"r²SCAN": 9.0, "HSE06": 8.4, "DD-PBE0": 9.0, "PBEsol": 8.7, "spread": 0.6}}, "at_1000_C": {"easiest direction": {"r²SCAN": 9.7, "HSE06": 9.4, "DD-PBE0": 9.9, "PBEsol": 9.9, "spread": 0.5}, "perfect crystal": {"r²SCAN": 11.2, "HSE06": 10.9, "DD-PBE0": 11.2, "PBEsol": 11.0, "spread": 0.3}}}}, "structures": {"of": "N as an interstitial, or on a site beside an interstitial Si atom, at the boundary, relaxed in r²SCAN", "cell_A": [[11.549, 0.0, 0.0], [0.0, 11.549, 0.0], [0.0, 0.0, 31.0026]], "boundary_at_z_A": 15.5, "symbols": "Si Si Si Si Si Si Si Si Si Si Si Si Si Si Si Si Si Si Si Si Si Si Si Si Si Si Si Si Si Si Si Si Si Si Si Si Si Si Si Si Si Si Si Si Si Si Si Si Si Si Si Si Si Si Si Si Si Si Si Si Si Si Si Si Si Si Si Si Si Si Si Si Si Si Si Si Si Si Si Si Si Si Si Si Si Si Si Si Si Si Si Si Si Si Si Si Si Si Si Si Si Si Si Si Si Si Si Si Si Si Si Si Si Si Si Si Si Si Si Si Si Si Si Si Si Si Si Si Si Si Si Si Si Si Si Si Si Si Si Si Si Si Si Si Si Si Si Si Si Si Si Si Si Si Si Si Si Si Si Si Si Si Si Si Si Si Si Si Si Si Si Si Si Si Si Si Si Si Si Si Si Si Si Si Si Si Si Si Si Si Si Si Si Si Si Si Si Si Si Si Si Si Si Si N", "lowest_form_A": [[2.89, 6.93, 0.26], [0.96, 5.62, 0.68], [0.96, 10.05, 1.24], [2.89, 8.79, 1.65], [2.89, 3.01, 29.35], [0.96, 4.27, 29.76], [0.96, 11.39, 30.32], [2.89, 1.16, 30.74], [6.74, 6.93, 0.26], [4.81, 5.62, 0.68], [4.81, 10.05, 1.24], [6.74, 8.79, 1.65], [6.74, 3.01, 29.35], [4.81, 4.27, 29.76], [4.81, 11.39, 30.32], [6.74, 1.16, 30.74], [10.59, 6.93, 0.26], [8.66, 5.62, 0.68], [8.66, 10.05, 1.24], [10.59, 8.79, 1.65], [10.59, 3.01, 29.35], [8.66, 4.27, 29.76], [8.66, 11.39, 30.32], [10.59, 1.16, 30.74], [2.9, 1.52, 2.1], [0.97, 0.32, 2.69], [0.98, 4.82, 2.9], [2.9, 3.53, 3.32], [2.91, 8.03, 3.89], [0.98, 6.73, 4.31], [0.99, 11.18, 4.9], [2.91, 9.91, 5.31], [2.92, 2.86, 5.62], [0.99, 1.6, 6.15], [0.99, 6.07, 6.59], [2.93, 4.77, 7.0], [2.92, 9.26, 7.55], [1.0, 7.98, 7.97], [1.0, 0.92, 8.4], [2.92, 11.2, 8.89], [2.94, 4.11, 9.27], [1.01, 2.83, 9.75], [1.01, 7.34, 10.23], [2.97, 6.09, 10.53], [2.94, 10.5, 11.15], [0.98, 9.26, 11.61], [1.03, 2.06, 11.96], [2.96, 0.85, 12.53], [3.09, 5.45, 12.74], [1.58, 3.81, 13.31], [0.93, 8.54, 13.85], [2.85, 7.26, 14.22], [2.86, 0.18, 14.8], [0.95, 10.4, 15.24], [0.68, 4.83, 15.78], [2.78, 5.93, 16.14], [2.81, 1.57, 16.69], [0.88, 2.87, 17.07], [0.92, 10.05, 17.6], [2.83, 11.29, 18.17], [2.82, 6.74, 18.37], [0.91, 8.05, 18.84], [0.9, 3.56, 19.35], [2.83, 4.85, 19.8], [2.84, 0.37, 20.4], [0.92, 1.66, 20.78], [0.92, 8.7, 21.14], [2.84, 9.96, 21.69], [2.84, 5.49, 22.08], [0.92, 6.79, 22.53], [0.93, 2.28, 23.03], [2.85, 3.56, 23.44], [2.85, 10.6, 23.98], [0.93, 0.34, 24.4], [0.93, 7.43, 24.81], [2.86, 8.68, 25.36], [2.86, 4.18, 25.69], [0.94, 5.46, 26.08], [0.94, 0.98, 26.68], [2.87, 2.29, 27.11], [2.87, 9.32, 27.67], [0.95, 10.62, 28.09], [0.95, 6.11, 28.31], [2.88, 7.31, 28.91], [6.75, 1.52, 2.1], [4.83, 0.31, 2.71], [4.83, 4.82, 2.9], [6.75, 3.53, 3.33], [6.76, 8.03, 3.89], [4.84, 6.73, 4.3], [4.84, 11.18, 4.93], [6.78, 9.91, 5.32], [6.76, 2.87, 5.63], [4.84, 1.61, 6.19], [4.85, 6.07, 6.57], [6.77, 4.77, 7.02], [6.81, 9.26, 7.57], [4.87, 8.0, 7.93], [4.84, 0.96, 8.46], [6.77, 11.21, 8.9], [6.79, 4.11, 9.3], [4.86, 2.86, 9.85], [4.9, 7.36, 10.16], [6.81, 6.07, 10.58], [6.76, 10.56, 11.17], [4.86, 9.23, 11.58], [4.85, 2.22, 12.15], [6.77, 0.92, 12.58], [6.79, 5.46, 12.81], [4.93, 4.22, 13.41], [4.78, 8.54, 13.84], [6.7, 7.29, 14.26], [6.7, 0.19, 14.82], [4.78, 10.41, 15.23], [4.73, 4.64, 15.75], [6.64, 5.96, 16.2], [6.68, 1.54, 16.74], [4.75, 2.8, 17.15], [4.75, 10.06, 17.59], [6.68, 11.26, 18.2], [6.67, 6.76, 18.42], [4.74, 8.05, 18.82], [4.75, 3.54, 19.39], [6.68, 4.84, 19.81], [6.69, 0.37, 20.42], [4.76, 1.65, 20.8], [4.76, 8.7, 21.13], [6.67, 9.96, 21.71], [6.69, 5.49, 22.09], [4.77, 6.79, 22.52], [4.77, 2.27, 23.05], [6.7, 3.56, 23.45], [6.69, 10.6, 23.99], [4.78, 0.34, 24.42], [4.78, 7.43, 24.8], [6.71, 8.68, 25.37], [6.71, 4.18, 25.7], [4.79, 5.46, 26.08], [4.79, 0.98, 26.7], [6.72, 2.28, 27.11], [6.72, 9.32, 27.67], [4.8, 10.62, 28.1], [4.8, 6.11, 28.3], [6.72, 7.31, 28.91], [10.6, 1.53, 2.1], [8.68, 0.32, 2.7], [8.68, 4.83, 2.91], [10.6, 3.54, 3.34], [10.6, 8.03, 3.89], [8.68, 6.73, 4.32], [8.69, 11.2, 4.92], [10.61, 9.91, 5.31], [10.61, 2.88, 5.65], [8.69, 1.62, 6.2], [8.7, 6.07, 6.6], [10.62, 4.78, 7.06], [10.63, 9.27, 7.56], [8.73, 7.96, 8.01], [8.7, 0.96, 8.48], [10.62, 11.21, 8.9], [10.64, 4.12, 9.35], [8.7, 2.86, 9.88], [8.78, 7.3, 10.28], [10.73, 5.99, 10.8], [10.61, 10.56, 11.18], [8.68, 9.26, 11.6], [8.69, 2.24, 12.18], [10.61, 0.93, 12.58], [10.58, 5.44, 13.13], [8.64, 4.23, 13.47], [8.58, 8.61, 13.86], [10.49, 7.4, 14.36], [10.58, 0.17, 14.82], [8.62, 10.45, 15.25], [8.56, 4.66, 15.81], [10.38, 6.11, 16.32], [10.54, 1.54, 16.73], [8.61, 2.79, 17.17], [8.61, 10.06, 17.6], [10.54, 11.27, 18.19], [10.49, 6.81, 18.52], [8.57, 8.09, 18.88], [8.61, 3.54, 19.41], [10.53, 4.84, 19.83], [10.54, 0.37, 20.41], [8.62, 1.64, 20.81], [8.59, 8.72, 21.17], [10.54, 9.96, 21.7], [10.54, 5.49, 22.1], [8.62, 6.79, 22.53], [8.62, 2.27, 23.06], [10.55, 3.55, 23.46], [10.55, 10.59, 23.98], [8.63, 0.34, 24.42], [8.63, 7.43, 24.81], [10.56, 8.68, 25.36], [10.56, 4.18, 25.7], [8.64, 5.46, 26.09], [8.64, 0.98, 26.69], [10.57, 2.28, 27.11], [10.57, 9.32, 27.67], [8.65, 10.62, 28.1], [8.65, 6.11, 28.31], [10.58, 7.31, 28.91], [0.26, 4.58, 14.08]], "top_of_the_easiest_route_A": [[2.89, 6.93, 0.26], [0.96, 5.62, 0.68], [0.96, 10.05, 1.24], [2.89, 8.79, 1.65], [2.89, 3.01, 29.35], [0.96, 4.27, 29.76], [0.96, 11.39, 30.32], [2.89, 1.16, 30.74], [6.74, 6.93, 0.26], [4.81, 5.62, 0.68], [4.81, 10.05, 1.24], [6.74, 8.79, 1.65], [6.74, 3.01, 29.35], [4.81, 4.27, 29.76], [4.81, 11.39, 30.32], [6.74, 1.16, 30.74], [10.59, 6.93, 0.26], [8.66, 5.62, 0.68], [8.66, 10.05, 1.24], [10.59, 8.79, 1.65], [10.59, 3.01, 29.35], [8.66, 4.27, 29.76], [8.66, 11.39, 30.32], [10.59, 1.16, 30.74], [2.89, 1.53, 2.1], [0.97, 0.33, 2.7], [0.97, 4.84, 2.91], [2.89, 3.54, 3.33], [2.9, 8.05, 3.89], [0.97, 6.75, 4.31], [0.97, 11.22, 4.92], [2.9, 9.94, 5.3], [2.9, 2.89, 5.64], [0.98, 1.64, 6.2], [0.98, 6.1, 6.59], [2.9, 4.8, 7.02], [2.9, 9.31, 7.55], [0.98, 8.03, 7.96], [0.98, 0.99, 8.48], [2.91, 11.24, 8.91], [2.9, 4.15, 9.3], [0.98, 2.89, 9.88], [0.98, 7.41, 10.21], [2.9, 6.12, 10.58], [2.92, 10.59, 11.18], [0.98, 9.3, 11.64], [0.99, 2.23, 12.2], [3.01, 1.04, 12.45], [2.9, 5.45, 12.8], [0.97, 4.25, 13.4], [0.98, 8.55, 13.88], [2.89, 7.27, 14.27], [3.21, 0.37, 14.67], [0.67, 10.32, 15.37], [0.95, 4.61, 15.76], [2.88, 5.92, 16.19], [2.87, 1.48, 16.75], [0.94, 2.74, 17.12], [0.89, 9.96, 17.69], [2.85, 11.18, 18.16], [2.87, 6.7, 18.42], [0.93, 7.96, 18.89], [0.94, 3.48, 19.38], [2.86, 4.79, 19.82], [2.86, 0.31, 20.39], [0.94, 1.6, 20.8], [0.94, 8.64, 21.17], [2.87, 9.91, 21.69], [2.87, 5.45, 22.1], [0.94, 6.74, 22.55], [0.94, 2.23, 23.05], [2.87, 3.52, 23.46], [2.87, 10.56, 23.98], [0.95, 0.31, 24.42], [0.95, 7.4, 24.82], [2.87, 8.65, 25.37], [2.87, 4.15, 25.7], [0.95, 5.43, 26.09], [0.95, 0.96, 26.69], [2.88, 2.26, 27.11], [2.88, 9.31, 27.67], [0.96, 10.6, 28.1], [0.96, 6.1, 28.31], [2.88, 7.3, 28.91], [6.74, 1.53, 2.09], [4.82, 0.33, 2.7], [4.82, 4.84, 2.91], [6.74, 3.54, 3.33], [6.75, 8.05, 3.89], [4.82, 6.74, 4.31], [4.82, 11.22, 4.91], [6.75, 9.94, 5.3], [6.75, 2.89, 5.63], [4.83, 1.64, 6.18], [4.83, 6.09, 6.58], [6.77, 4.81, 7.0], [6.75, 9.31, 7.55], [4.83, 8.03, 7.94], [4.83, 0.99, 8.46], [6.76, 11.24, 8.91], [6.79, 4.17, 9.26], [4.87, 2.94, 9.79], [4.83, 7.39, 10.19], [6.76, 6.11, 10.58], [6.76, 10.59, 11.18], [4.84, 9.28, 11.6], [4.91, 2.31, 12.06], [6.77, 0.95, 12.58], [6.75, 5.44, 12.79], [4.82, 4.25, 13.4], [4.82, 8.51, 13.83], [6.74, 7.25, 14.25], [6.68, 0.17, 14.81], [4.84, 10.35, 15.23], [4.8, 4.59, 15.76], [6.73, 5.91, 16.18], [6.71, 1.49, 16.75], [4.8, 2.76, 17.19], [4.79, 10.0, 17.58], [6.7, 11.21, 18.21], [6.72, 6.7, 18.41], [4.79, 7.99, 18.83], [4.8, 3.5, 19.43], [6.72, 4.8, 19.83], [6.71, 0.32, 20.43], [4.78, 1.6, 20.81], [4.79, 8.65, 21.14], [6.72, 9.9, 21.7], [6.72, 5.45, 22.1], [4.79, 6.75, 22.53], [4.79, 2.23, 23.06], [6.71, 3.52, 23.46], [6.72, 10.56, 23.98], [4.8, 0.3, 24.42], [4.8, 7.4, 24.81], [6.72, 8.65, 25.37], [6.72, 4.16, 25.7], [4.8, 5.44, 26.09], [4.8, 0.96, 26.69], [6.73, 2.26, 27.11], [6.73, 9.31, 27.67], [4.81, 10.6, 28.1], [4.8, 6.1, 28.3], [6.73, 7.3, 28.91], [10.59, 1.53, 2.1], [8.67, 0.33, 2.7], [8.67, 4.84, 2.9], [10.6, 3.54, 3.33], [10.6, 8.05, 3.89], [8.68, 6.75, 4.3], [8.67, 11.22, 4.92], [10.6, 9.94, 5.31], [10.6, 2.89, 5.64], [8.68, 1.64, 6.2], [8.69, 6.1, 6.57], [10.6, 4.8, 7.02], [10.6, 9.31, 7.55], [8.68, 8.03, 7.95], [8.68, 0.99, 8.48], [10.6, 11.24, 8.92], [10.61, 4.15, 9.31], [8.69, 2.9, 9.86], [8.68, 7.4, 10.19], [10.61, 6.12, 10.59], [10.6, 10.58, 11.2], [8.68, 9.28, 11.61], [8.7, 2.23, 12.16], [10.61, 0.92, 12.63], [10.59, 5.46, 12.81], [8.67, 4.24, 13.41], [8.65, 8.53, 13.85], [10.59, 7.28, 14.27], [10.38, 0.11, 14.84], [8.52, 10.36, 15.25], [8.66, 4.6, 15.77], [10.58, 5.92, 16.19], [10.56, 1.47, 16.74], [8.65, 2.74, 17.17], [8.62, 10.0, 17.6], [10.54, 11.21, 18.23], [10.55, 6.69, 18.42], [8.63, 7.99, 18.84], [8.64, 3.49, 19.41], [10.56, 4.78, 19.82], [10.55, 0.32, 20.44], [8.63, 1.6, 20.82], [8.64, 8.65, 21.14], [10.56, 9.9, 21.71], [10.57, 5.44, 22.09], [8.65, 6.75, 22.53], [8.64, 2.24, 23.06], [10.57, 3.52, 23.45], [10.57, 10.56, 23.99], [8.64, 0.3, 24.42], [8.65, 7.4, 24.81], [10.57, 8.65, 25.38], [10.58, 4.15, 25.7], [8.65, 5.43, 26.08], [8.65, 0.96, 26.7], [10.58, 2.26, 27.11], [10.58, 9.31, 27.68], [8.65, 10.6, 28.1], [8.66, 6.1, 28.3], [10.58, 7.3, 28.91], [1.61, 0.17, 15.11]]}, "run_times": ["search for forms and paths on the learned potential PET-MAD (205 atoms): 11,531 s on 16 vCPUs (AMD EPYC 9755).", "r²SCAN relaxations of forms, paths and saddles in the DFT code, 12 runs (205 atoms): 29 to 425 s each on one H100.", "search for forms and paths on the learned potential PET-MAD, 17 runs (205 to 217 atoms): 2 to 10,014 s each on 8 vCPUs (AMD EPYC 9755).", "force constants on the learned potential PET-MAD, from which DFT's optimiser starts, 4 runs (205 atoms): 92 to 220 s each on 8 vCPUs (AMD EPYC 9755).", "r²SCAN single point, with a search for lower electronic states, in the DFT code, 14 runs (205 to 217 atoms): 17 to 59 s each on one H100.", "HSE06 stresses of the perfect crystal, for its lattice, in the DFT code (2 atoms): 7 s on 16 vCPUs (AMD EPYC).", "HSE06 single point, with a search for lower electronic states, in the DFT code, 7 runs (205 to 217 atoms): 43 to 55 s each on one H100.", "r²SCAN electronic permittivity of the perfect crystal (2 atoms): 3 s on 16 vCPUs (AMD EPYC).", "DD-PBE0 stresses of the perfect crystal, for its lattice, in the DFT code (2 atoms): 12 s on 16 vCPUs (AMD EPYC).", "DD-PBE0 single point, with a search for lower electronic states, in the DFT code, 7 runs (205 to 217 atoms): 53 to 79 s each on one H100.", "PBEsol stresses of the perfect crystal, for its lattice, in the DFT code (2 atoms): 3 s on 16 vCPUs (AMD EPYC).", "PBEsol single point, with a search for lower electronic states, in the DFT code, 7 runs (205 to 217 atoms): 22 to 27 s each on one H100.", "r²SCAN single point, with a search for lower electronic states, in the DFT code (204 atoms): 16 s on one H200.", "HSE06 single point, with a search for lower electronic states, in the DFT code, 2 runs (204 to 216 atoms): 42 to 43 s each on one H200.", "DD-PBE0 single point, with a search for lower electronic states, in the DFT code, 2 runs (204 to 216 atoms): 42 to 49 s each on one H200.", "PBEsol single point, with a search for lower electronic states, in the DFT code, 2 runs (204 to 216 atoms): 14 to 18 s each on one H200.", "r²SCAN band edges of the perfect crystal (2 atoms): 3 s on 16 vCPUs (AMD EPYC).", "HSE06 band edges of the perfect crystal (2 atoms): 5 s on 16 vCPUs (AMD EPYC).", "DD-PBE0 band edges of the perfect crystal (2 atoms): 6 s on 16 vCPUs (AMD EPYC).", "PBEsol band edges of the perfect crystal (2 atoms): 3 s on 16 vCPUs (AMD EPYC).", "r²SCAN relaxations of forms, paths and saddles in the DFT code, 17 runs (217 atoms): 377 to 4,422 s each on 16 vCPUs (AMD EPYC 9755, Intel Xeon Platinum 8259CL)."]}